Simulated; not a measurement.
{"formula": "Mg2NiTa2O8", "space_group": "C2/c", "property": "electric field gradients and quadrupole couplings", "method": {"name": "r²SCAN+U (U = 2.4 eV on Ni)", "program": "our DFT code", "known_error": "In our tests on 74 crystals, none a known magnet or with a U, 83 quadrupole couplings lay typically 10% from the measured ones, but small ones can be far off, and in four salts with nearly degenerate d orbitals Fe's Mössbauer splittings were mostly 1.6 to 3 times too large."}, "notes": ["The gradients are for atoms at rest. Vzz is the tensor's principal value of largest size. A coupling is the size of eQVzz/h, for the isotope's tabulated quadrupole moment Q (Stone, IAEA, INDC(NDS)-0833, 2021). A site's number counts its element's sites in the structure's order.", "Spin–orbit coupling is left out, which can move the gradients at and beside Ta. In our tests it moved some heavy elements' by next to nothing, and Bi's in Bi₂Se₃ by over half.", "The gradient at Ni is less sure than the known error says. In our repeats of gradients over 0.3 × 10²¹ V/m² that passed our other checks, our DFT code's and VASP's sizes differed by over a quarter at 17 of 48 sites of Ni and 12 of 44 of Ir, against 4% of all others.", "The gradients are those of the magnetic state, whose order, uneven filling of the orbitals or slight distortion can give a site a gradient or an asymmetry that the structure's symmetry forbids. Where it makes a site's atoms differ, the largest is given. An NQR line leaves out the hyperfine field of that order, which would split it.", "The remaining notes are on the crystal's structure and ground state.", "In our tests on oxides of divalent Mn or Ni, the gap in r²SCAN with a U was mostly too narrow, by up to 1.8 eV.", "r²SCAN+U can choose the wrong magnetic order, or give one to a crystal that really has none."], "caution": "Some of these results are doubtful; see the notes after them.", "structure": {"cell": {"a": 18.773, "b": 5.912, "c": 5.131, "beta": 89.84}, "sites": [["Mg", "8f", 0.228, 0.1425, 0.2459], ["Ni", "4e", 0, 0.1424, 0.25], ["Ta", "8f", 0.1144, 0.3335, 0.7451], ["O", "8f", 0.0582, 0.1216, 0.5859], ["O", "8f", 0.0694, 0.3875, 0.0832], ["O", "8f", 0.1858, 0.3974, 0.4563], ["O", "8f", 0.1906, 0.1453, 0.8827]], "relaxed_in": "r²SCAN+U (U = 2.4 eV on Ni)", "starting_structure": "a calculated one from the Materials Project"}, "values": {"sites": {"Mg": {"Vzz_1e21_V_per_m2": 1.6, "asymmetry": 0.66, "Vzz_axis": "at 90° to its shortest bond (to O)", "isotope": "25Mg", "quadrupole_coupling_size_MHz": 7.7, "highest_NQR_line_MHz": 2.15}, "Ni": {"Vzz_1e21_V_per_m2": -2.24, "asymmetry": 0.04, "isotope": "61Ni", "quadrupole_coupling_size_MHz": 8.76, "highest_NQR_line_MHz": 4.38}, "Ta": {"Vzz_1e21_V_per_m2": 14.6, "asymmetry": 0.35, "isotope": "181Ta", "quadrupole_coupling_size_MHz": 1115, "highest_NQR_line_MHz": 236}, "O1": {"Vzz_1e21_V_per_m2": -2.49, "asymmetry": 0.68, "isotope": "17O", "quadrupole_coupling_size_MHz": 1.54, "highest_NQR_line_MHz": 0.431}, "O2": {"Vzz_1e21_V_per_m2": 3.01, "asymmetry": 0.88, "isotope": "17O", "quadrupole_coupling_size_MHz": 1.86, "highest_NQR_line_MHz": 0.502}, "O3": {"Vzz_1e21_V_per_m2": -2.55, "asymmetry": 0.4, "isotope": "17O", "quadrupole_coupling_size_MHz": 1.58, "highest_NQR_line_MHz": 0.459}, "O4": {"Vzz_1e21_V_per_m2": 1.87, "asymmetry": 0.37, "isotope": "17O", "quadrupole_coupling_size_MHz": 1.16, "highest_NQR_line_MHz": 0.338}}}, "ground_state": {"method": "r²SCAN+U", "program": "our DFT code", "energy_above_hull_meV_per_atom": 28, "magnetic_order": "ferromagnetic", "kind_of_order_is_decided_in_this_method": false}, "notes_on_the_results": {"notes": ["Where the asymmetry is near 1, Vzz's sign and axis say little.", "The remaining notes are on the crystal's structure and ground state.", "The magnetic order is undecided, since the lowest states are too close to rank with confidence."]}, "run_times": {"this_property": ["Our DFT code, r²SCAN+U single point with electric field gradients (26 atoms, 128 k-points, spin-polarised): 45 s on 16 vCPUs (AMD EPYC)."]}}